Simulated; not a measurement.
{"formula": "ZrO2", "space_group": "P2_1/c", "property": "a dopant's or impurity's charge states, levels and formation energy", "of": {"defect": "P on O's site", "site": ["O", "4e", 0.4311, 0.167, 0.6554]}, "series": ["Guests on O's site in ZrO2 (P2_1/c)", "P on O's site in different crystals"], "results": {"r²SCAN": {"method": {"name": "r²SCAN supercell at one k-point, searched from several starting structures in PBEsol, corrected for its size, and set against HSE06's band edges, with the energies of the states that are stable or nearly so from a larger supercell of 144 atoms", "program": "VASP 6.6.1 for the supercells and the alignment of the band edges, and our DFT code for the host's permittivities, gap in HSE06 and competing phases, with our own scripts for the search, the relaxations and the size correction", "known_error": "As it's run here, 23 levels of single acceptors were 0.20 eV from measured ones on average, or 48% of their mean depth, and mostly too deep. It gave no value for 1 more, which may be the harder ones. The tests of the method as it's run here weren't blind: the calculation, and our rules for which values count, were refined after results on those cases had been seen, though nothing was fitted to them. With earlier builds and no larger supercell, a blind test missed our pass mark on 15 acceptors, whose depths were 0.20 eV from measured ones on average (75% of the mean depth), and mostly too large. Formation energies were checked only for 8 interstitial 3d metals in Si, and were 0.43 eV (16%) from measured ones on average, and mostly too low.", "formation_energies": "They are VASP's, all lowered by 0.17 eV, which is our DFT code's difference from it on single points at a charge of +3, each with its own elements. That is because VASP's PAW files here are lighter. At a charge of +7 the shifted energy still lies about 0.18 eV above our DFT code's."}, "values": {"host_band_gap_in_HSE06_eV": 5.21, "stable_charges": [7, 5, 3, 1, -1], "transition_levels": [{"charges": "+7/+5", "above_valence_band_eV": 2.07, "below_conduction_band_eV": 3.13}, {"charges": "+5/+3", "above_valence_band_eV": 2.58, "below_conduction_band_eV": 2.62}, {"charges": "+3/+1", "above_valence_band_eV": 2.89, "below_conduction_band_eV": 2.32}, {"charges": "+1/-1", "above_valence_band_eV": 3.38, "below_conduction_band_eV": 1.83}], "formation_energy_with_fermi_level_at_valence_band_top_eV": {"+7": -14.56, "+5": -10.41, "+4": -7.28, "+3": -5.24, "+2": -2.07, "+1": 0.54, "0": 4.12, "-1": 7.29}, "formation_energy_with_fermi_level_in_mid_gap_eV": 2.57, "growth_for_these_energies": {"favours_the_defect": "most", "chemical_potentials_from_elements_at_0_K_eV": {"P": -0.14, "O": -4.13}, "in_equilibrium_with": ["solid ZrP₂ from the Materials Project"]}}, "bader_charges": {"method": "Bader's partition of r²SCAN's density in our DFT code, on VASP's structures and spins, in units of e. They are usually much smaller than formal charges.", "by_the_cell's_charge": {"+7": {"guest": 3.78, "atom_that_it_replaces": -1.32, "nearest_neighbours": [{"element": "O", "count": 5, "mean_charge": -1.48}]}, "+5": {"guest": 2.36, "atom_that_it_replaces": -1.32, "nearest_neighbours": [{"element": "O", "count": 3, "mean_charge": -1.51, "in_the_perfect_crystal": -1.33}]}, "+3": {"guest": 1.0, "atom_that_it_replaces": -1.32, "nearest_neighbours": [{"element": "O", "count": 2, "mean_charge": -1.47}]}, "+1": {"guest": -0.23, "atom_that_it_replaces": -1.32, "nearest_neighbours": [{"element": "O", "count": 1, "mean_charge": -1.39, "in_the_perfect_crystal": -1.32}]}, "−1": {"guest": -1.35, "atom_that_it_replaces": -1.32, "nearest_neighbours": [{"element": "Zr", "count": 4, "mean_charge": 2.53, "in_the_perfect_crystal": 2.69}, {"element": "O", "count": 6, "mean_charge": -1.35, "in_the_perfect_crystal": -1.35}]}}}, "second_code": {"method": "Our DFT code repeated the stable states in r²SCAN as single points on VASP's structures and spins, with its own PAW files and its own energies of the elements. It then searched each for a lower electronic state, with the spin free and the atoms held. The structures, the band edges, any change in a larger supercell and any hydrogen-like estimate are taken from the first calculation, so those aren't checked.", "levels_above_valence_band": {"(+7/+5)": {"VASP_eV": 2.07, "dft_eV": 2.13, "difference_as_percent_of_the_gap": 1.1}, "(+5/+3)": {"VASP_eV": 2.58, "dft_eV": 2.62, "difference_as_percent_of_the_gap": 0.6}, "(+3/+1)": {"VASP_eV": 2.89, "dft_eV": 2.91, "difference_as_percent_of_the_gap": 0.4}, "(+1/−1)": {"VASP_eV": 3.38, "dft_eV": 3.39, "difference_as_percent_of_the_gap": 0.2}}, "formation_energy_from_the_elements_in_mid_gap": {"VASP_eV": 6.73, "dft_eV": 6.56, "difference_as_percent": -2.5}, "search_by_charge": {"+7": "It found no state more than 0.05 eV lower.", "+5": "It found no state more than 0.05 eV lower.", "+3": "It found no state more than 0.05 eV lower.", "+1": "It found no state more than 0.05 eV lower.", "−1": "It found no state more than 0.05 eV lower."}}, "g0w0": {"method": "Our DFT code ran G₀W₀ from r²SCAN, without spin–orbit coupling, on the host's own cell, with a k-mesh of 3×3×3, and on the defect's closed shells, with the supercell's 72 sites and one k-point. A closed shell's quasiparticle gives the level with the atoms held, and our own code corrects that for the cell's size, taking its charge as a point. VASP's energy of the relaxation that follows is added where an electron leaves, and subtracted where one arrives. A level that takes several electrons at once is the mean of its steps. These levels weren't converged in the cell's size or checked against measurements, and a d or f level can depend strongly on the functional from which G₀W₀ starts.", "host's_gap_eV": 5.5, "levels": {"(+5/+3)": {"r²SCAN's_level_as_percent_of_HSE06's_gap": 50, "G₀W₀'s_level_above_its_valence_band_eV": 2.65, "as_percent_of_its_gap": 48, "steps": [{"from_charge": 5, "to_charge": 4, "G₀W₀'s_level_with_the_atoms_held_eV": 4.27, "change_in_a_larger_supercell_eV": 0.01}, {"from_charge": 3, "to_charge": 4, "G₀W₀'s_level_with_the_atoms_held_eV": 0.78, "change_in_a_larger_supercell_eV": -0.05}]}, "(+3/+1)": {"r²SCAN's_level_as_percent_of_HSE06's_gap": 55, "G₀W₀'s_level_above_its_valence_band_eV": 2.98, "as_percent_of_its_gap": 54, "steps": [{"from_charge": 3, "to_charge": 2, "G₀W₀'s_level_with_the_atoms_held_eV": 4.75, "change_in_a_larger_supercell_eV": -0.04}, {"from_charge": 1, "to_charge": 2, "G₀W₀'s_level_with_the_atoms_held_eV": 1.42, "r²SCAN's_relaxation_energy_eV": 1.13, "change_in_a_larger_supercell_eV": 0.03}]}, "(+1/−1)": {"r²SCAN's_level_as_percent_of_HSE06's_gap": 65, "G₀W₀'s_level_above_its_valence_band_eV": 3.48, "as_percent_of_its_gap": 63, "steps": [{"from_charge": 1, "to_charge": 0, "G₀W₀'s_level_with_the_atoms_held_eV": 5.14, "r²SCAN's_relaxation_energy_eV": 1.33, "change_in_a_larger_supercell_eV": -0.05}, {"from_charge": -1, "to_charge": 0, "G₀W₀'s_level_with_the_atoms_held_eV": 2.29, "r²SCAN's_relaxation_energy_eV": 0.91, "change_in_a_larger_supercell_eV": -0.01}]}}}}, "HSE06": {"method": {"name": "HSE06 supercell at one k-point, with the atoms relaxed from where r²SCAN left them after a search in PBEsol, and corrected for its size, with r²SCAN's changes of energy in a larger supercell of 144 atoms", "program": "Our DFT code, after the semilocal runs in VASP 6.6.1, with our own scripts for the search, the relaxations and the size correction", "known_error": "As it's run here, 22 levels of single acceptors were 0.12 eV from measured ones on average, or 29% of their mean depth. It gave no value for 2 more, which may be the harder ones. The tests of the method as it's run here weren't blind: the calculation, and our rules for which values count, were refined after results on those cases had been seen, though nothing was fitted to them."}, "values": {"host_band_gap_eV": 5.29, "stable_charges": [7, 5, 3, 1, -1], "transition_levels": [{"charges": "+7/+5", "above_valence_band_eV": 2.34, "below_conduction_band_eV": 2.94}, {"charges": "+5/+3", "above_valence_band_eV": 2.68, "below_conduction_band_eV": 2.61}, {"charges": "+3/+1", "above_valence_band_eV": 3.02, "below_conduction_band_eV": 2.27}, {"charges": "+1/-1", "above_valence_band_eV": 3.52, "below_conduction_band_eV": 1.76}]}}, "DD-RSH-CAM": {"method": {"name": "DD-RSH-CAM supercell at one k-point, with the atoms relaxed from where r²SCAN left them after a search in PBEsol, and corrected for its size, with r²SCAN's changes of energy in a larger supercell of 144 atoms", "program": "Our DFT code, after the semilocal runs in VASP 6.6.1, with our own scripts for the search, the relaxations and the size correction", "known_error": "As it's run here, 20 levels of single acceptors were 0.53 eV from measured ones on average, or 122% of their mean depth, and mostly too deep. We count that as a miss. It gave no value for 4 more, which may be the harder ones. The tests of the method as it's run here weren't blind: the calculation, and our rules for which values count, were refined after results on those cases had been seen, though nothing was fitted to them."}, "values": {"host_band_gap_eV": 6.33, "stable_charges": [7, 5, 3, 1, -1], "transition_levels": [{"charges": "+7/+5", "above_valence_band_eV": 3.15, "below_conduction_band_eV": 3.18}, {"charges": "+5/+3", "above_valence_band_eV": 3.39, "below_conduction_band_eV": 2.94}, {"charges": "+3/+1", "above_valence_band_eV": 3.75, "below_conduction_band_eV": 2.58}, {"charges": "+1/-1", "above_valence_band_eV": 4.23, "below_conduction_band_eV": 2.1}]}}}, "formation_energy_from_the_elements_in_mid_gap": {"about": "The guest comes from its element at 0 K, and any atom that it replaces returns to its own, so no compound limits their chemical potentials. The Fermi level is in the middle of HSE06's gap, and each method has its own lowest charge there. The elements have r²SCAN's structures and magnetic orders in each method, but for weak moments and moves worth under 0.05 eV, and any change that r²SCAN found in a larger supercell is added in each. Unless it's noted otherwise, the r²SCAN and rev-vdW-DF2 values are VASP's, shifted by our DFT code's difference from it on single points in r²SCAN. The HSE06 value comes from the same code and supercells as its levels, with no dispersion forces. The rev-vdW-DF2 value comes from single points in VASP on r²SCAN's structures and spins, at each charge within 0.5 eV of the lowest in r²SCAN. HSE06's and rev-vdW-DF2's formation energies haven't been checked against measurements. The charge in mid-gap is +3 in r²SCAN, +5 in HSE06, +3 in rev-vdW-DF2.", "r²SCAN": {"program": "VASP, shifted towards our DFT code", "charge": 3, "energy_eV": 6.56}, "HSE06": {"program": "our DFT code", "charge": 5, "energy_eV": 6.08, "by_charge_with_fermi_level_at_valence_band_top_eV": {"+7": -11.82, "+5": -7.14, "+3": -1.78, "+1": 4.25, "−1": 11.29}}, "rev-vdW-DF2": {"program": "VASP, shifted towards our DFT code", "charge": 3, "energy_eV": 6.63}, "agreement": {"on_the_sign": "they agree", "spread_eV": 0.55, "spread_as_percent_of_the_mean_size": 9}}, "explaining_quantities": {"about": "These are for the first supercell, and the charges that came out stable, except those whose energy is only an estimate. Each functional relaxes from the last one's structure, and stops once it's predicted to gain under 8 meV more (16 in r²SCAN, after its first step), so distances may be a few hundredths of an Å off its own minimum, or still the last one's. One k-point can split bonds that should be equal, by as much as 6% for a soft centre in a narrow gap, and so a splitting of that size doesn't show a real distortion. A guest's move off its site may be false too. Orbitals are Kohn–Sham ones at the supercell's one k-point, which misses the band edges, and count from that functional's own valence-band top with no correction for the cell's charge, so they aren't transition levels. The nearest atoms needn't all be bonded.", "host_band_edges_on_r²SCAN's_structure_with_the_mean_potentials_aligned": {"r²SCAN": {"valence_band_top_eV": 0.0, "conduction_band_bottom_eV": 4.15}, "HSE06": {"valence_band_top_eV": -0.7, "conduction_band_bottom_eV": 4.51}}, "host_static_permittivity_in_r²SCAN_principal_values": [16.5, 21.0, 22.8], "r²SCAN": {"moments_and_shares": "within VASP's atomic spheres", "nearest_atoms_of_the_replaced_atom_Å": {"Zr": [2.05, 2.07, 2.16], "O": [2.55]}, "by_charge": {"+7": {"nearest_atoms_Å": {"O": [1.59, 1.63, 1.88]}, "guest_off_its_site_Å": 2.31, "largest_move_of_a_host_atom_Å": 1.01, "the_cell's_moment_μB": 0, "highest_filled_orbital": {"eV": -0.13, "percent_on_the_guest": 0}, "lowest_empty_orbital": {"eV": 4.16, "percent_on_the_guest": 1}}, "+5": {"nearest_atoms_Å": {"O": [1.59], "Zr": [2.61]}, "guest_off_its_site_Å": 1.36, "largest_move_of_a_host_atom_Å": 0.76, "the_cell's_moment_μB": 0, "highest_filled_orbital": {"eV": -0.08, "percent_on_the_guest": 5}, "lowest_empty_orbital": {"eV": 3.78, "percent_on_the_guest": 8}}, "+3": {"nearest_atoms_Å": {"O": [1.69, 2.55], "Zr": [2.61]}, "largest_move_of_a_host_atom_Å": 0.52, "the_cell's_moment_μB": 0, "highest_filled_orbital": {"eV": 1.24, "percent_on_the_guest": 32}, "lowest_empty_orbital": {"eV": 3.94, "percent_on_the_guest": 13}}, "+1": {"nearest_atoms_Å": {"O": [1.76], "Zr": [2.48, 2.5, 2.55]}, "guest_off_its_site_Å": 1.35, "largest_move_of_a_host_atom_Å": 0.31, "the_cell's_moment_μB": 0, "highest_filled_orbital": {"eV": 1.48, "percent_on_the_guest": 35}, "lowest_empty_orbital": {"eV": 4.02, "percent_on_the_guest": 6}}, "-1": {"nearest_atoms_Å": {"Zr": [2.4, 2.41, 2.61, 2.83], "O": [2.75, 2.78, 2.8, 2.82, 2.87, 2.92, 2.94]}, "guest_off_its_site_Å": 0.92, "largest_move_of_a_host_atom_Å": 0.48, "the_cell's_moment_μB": 0, "highest_filled_orbital": {"percent_on_the_guest": 39}, "lowest_empty_orbital": {"eV": 4.27, "percent_on_the_guest": 0}}}}, "HSE06": {"moments_and_shares": "Hirshfeld's and Voronoi's, in our DFT code", "nearest_atoms_of_the_replaced_atom_Å": {"Zr": [2.06, 2.06, 2.15], "O": [2.54]}, "by_charge": {"+7": {"nearest_atoms_Å": {"O": [1.88]}, "guest_off_its_site_Å": 2.3, "largest_move_of_a_host_atom_Å": 1.02, "the_cell's_moment_μB": 0, "highest_filled_orbital": {"eV": -0.14, "percent_on_the_guest": 0}, "lowest_empty_orbital": {"eV": 5.33, "percent_on_the_guest": 1}}, "+5": {"nearest_atoms_Å": {"Zr": [2.59]}, "guest_off_its_site_Å": 1.33, "largest_move_of_a_host_atom_Å": 0.79, "the_cell's_moment_μB": 0, "highest_filled_orbital": {"eV": 0.05, "percent_on_the_guest": 25}, "lowest_empty_orbital": {"eV": 4.91, "percent_on_the_guest": 17}}, "+3": {"nearest_atoms_Å": {"O": [1.67, 2.55], "Zr": [2.63]}, "guest_off_its_site_Å": 1.36, "largest_move_of_a_host_atom_Å": 0.54, "the_cell's_moment_μB": 0, "highest_filled_orbital": {"percent_on_the_guest": 40}, "lowest_empty_orbital": {"eV": 5.1, "percent_on_the_guest": 23}}, "+1": {"nearest_atoms_Å": {"O": [1.74], "Zr": [2.49, 2.52, 2.54]}, "guest_off_its_site_Å": 1.38, "largest_move_of_a_host_atom_Å": 0.3, "the_cell's_moment_μB": 0, "highest_filled_orbital": {"eV": 1.86, "percent_on_the_guest": 44}, "lowest_empty_orbital": {"eV": 5.17, "percent_on_the_guest": 12}}, "-1": {"nearest_atoms_Å": {"Zr": [2.42, 2.42, 2.61, 2.83, 3.02], "O": [2.73, 2.78, 2.8, 2.81, 2.86, 2.91, 2.94]}, "guest_off_its_site_Å": 0.94, "largest_move_of_a_host_atom_Å": 0.46, "the_cell's_moment_μB": 0, "highest_filled_orbital": {"eV": 2.33, "percent_on_the_guest": 49}, "lowest_empty_orbital": {"eV": 5.37, "percent_on_the_guest": 2}}}}, "DD-RSH-CAM": {"moments_and_shares": "Hirshfeld's and Voronoi's, in our DFT code", "nearest_atoms_of_the_replaced_atom_Å": {"Zr": [2.05, 2.07, 2.14], "O": [2.53, 2.56]}, "by_charge": {"+7": {"nearest_atoms_Å": {"O": [1.59, 1.6, 1.9]}, "guest_off_its_site_Å": 2.27, "largest_move_of_a_host_atom_Å": 1.0, "the_cell's_moment_μB": 0, "highest_filled_orbital": {"eV": -0.12, "percent_on_the_guest": 0}, "lowest_empty_orbital": {"eV": 6.36, "percent_on_the_guest": 1}}, "+5": {"nearest_atoms_Å": {"O": [1.56, 1.6, 2.77], "Zr": [2.6]}, "guest_off_its_site_Å": 1.3, "largest_move_of_a_host_atom_Å": 0.84, "the_cell's_moment_μB": 0, "highest_filled_orbital": {"eV": 0.34, "percent_on_the_guest": 34}, "lowest_empty_orbital": {"eV": 5.98, "percent_on_the_guest": 15}}, "+3": {"nearest_atoms_Å": {"O": [2.56, 2.67], "Zr": [2.63]}, "guest_off_its_site_Å": 1.42, "largest_move_of_a_host_atom_Å": 0.56, "the_cell's_moment_μB": 0, "highest_filled_orbital": {"eV": 1.95, "percent_on_the_guest": 42}, "lowest_empty_orbital": {"eV": 6.15, "percent_on_the_guest": 22}}, "+1": {"nearest_atoms_Å": {"O": [1.72, 2.61], "Zr": [2.5, 2.53, 2.55]}, "guest_off_its_site_Å": 1.42, "largest_move_of_a_host_atom_Å": 0.33, "the_cell's_moment_μB": 0, "highest_filled_orbital": {"eV": 2.23, "percent_on_the_guest": 46}, "lowest_empty_orbital": {"eV": 6.21, "percent_on_the_guest": 11}}, "-1": {"nearest_atoms_Å": {"Zr": [2.42, 2.43, 2.61, 2.85], "O": [2.73, 2.76, 2.79, 2.82, 2.9, 2.91, 2.91]}, "guest_off_its_site_Å": 0.95, "largest_move_of_a_host_atom_Å": 0.49, "the_cell's_moment_μB": 0, "highest_filled_orbital": {"eV": 2.69, "percent_on_the_guest": 51}, "lowest_empty_orbital": {"eV": 6.4, "percent_on_the_guest": 2}}}}}, "structure": {"host": {"relaxed_in": "r²SCAN", "relaxed_by": "our DFT code", "cell": {"a": 5.153, "b": 5.225, "c": 5.33, "beta": 99.41}, "sites": [["Zr", "4e", 0.2239, 0.0421, 0.2903], ["O", "4e", 0.0504, 0.7427, 0.5221], ["O", "4e", 0.4311, 0.167, 0.6554]], "starting_structure": "a measured one from the Crystallography Open Database"}, "defect_in_r²SCAN": {"supercell_vectors_Å": [[6.014, -5.225, -5.27], [6.014, 5.225, -5.27], [3.43, 0.0, 10.51]], "the_16_nearest_atoms_from_the_guest_by_charge_Å": {"+7": [["O", 0.69, -0.05, 1.42], ["O", 0.52, -0.97, -1.14], ["O", -1.36, 0.87, 0.22], ["O", 0.92, 1.24, -0.55], ["O", -1.19, -1.4, 0.41], ["Zr", -1.27, -0.47, 2.28], ["O", -1.24, 1.11, -2.32], ["Zr", 2.59, -0.13, -1.31], ["Zr", -0.71, 2.7, -0.93], ["Zr", -0.62, -2.92, -0.96], ["Zr", -2.9, -0.03, -1.43], ["Zr", 1.94, 2.22, 1.35], ["O", 0.16, 3.12, 1.07], ["O", -1.66, -1.63, -2.4], ["O", 3.02, -1.58, 0.17], ["O", 1.58, 0.52, -3.08]], "+5": [["O", -0.2, 1.3, 0.86], ["O", -0.47, 0.18, -1.51], ["O", 1.6, -0.22, -0.27], ["Zr", 1.02, -2.21, 0.93], ["O", 0.11, -2.53, -1.05], ["O", 1.52, -0.6, 2.24], ["Zr", 1.5, 1.27, -1.98], ["Zr", -2.38, 0.72, 1.32], ["Zr", -1.72, -1.76, -1.47], ["O", 0.28, 2.78, -1.29], ["O", -3.05, -0.49, -0.32], ["O", -1.25, -0.04, 2.9], ["O", 2.56, 2.14, -0.28], ["Zr", 3.14, 0.67, 1.28], ["O", -2.74, 2.11, -0.19], ["Zr", 0.97, 3.33, 0.68]], "+3": [["O", 0.96, -1.28, 0.39], ["O", -0.98, -0.9, -1.04], ["O", -1.83, -1.17, 1.35], ["Zr", 2.57, -0.03, -0.45], ["O", -1.53, 1.55, -1.5], ["Zr", -0.17, 0.4, -2.73], ["Zr", -0.74, 2.72, 0.17], ["O", 1.59, -0.62, -2.26], ["Zr", -0.75, -2.79, 0.15], ["Zr", -1.09, 0.4, 2.67], ["O", 0.03, 2.05, 2.06], ["Zr", -2.97, 0.0, -0.27], ["O", -2.35, 1.5, 1.11], ["O", 0.66, -0.68, 2.95], ["O", 2.9, 1.43, 1.02], ["O", 1.12, 3.54, 0.26]], "+1": [["O", -0.12, 1.25, 1.24], ["Zr", -1.12, 2.14, -0.56], ["Zr", 2.21, -0.71, -0.94], ["Zr", -1.45, -0.33, 2.07], ["O", 0.94, -2.41, -0.39], ["O", 0.31, -1.43, 2.41], ["O", -2.67, 0.91, 0.51], ["O", 2.72, 0.84, 0.44], ["O", -2.17, -1.81, 0.7], ["O", -1.55, -1.74, -1.92], ["O", 0.79, 2.96, -0.35], ["O", -2.01, 0.95, -2.18], ["O", 1.2, -1.18, -2.78], ["Zr", -0.58, -0.27, -3.24], ["Zr", 1.61, 2.43, 1.63], ["Zr", -3.16, -0.65, -0.9]], "-1": [["Zr", -0.94, 2.21, 0.11], ["Zr", 2.29, -0.64, -0.36], ["Zr", -0.38, -0.18, -2.58], ["O", 1.23, -2.46, 0.2], ["O", -1.99, 1.04, -1.63], ["O", -1.53, -1.83, -1.47], ["O", -0.24, 1.69, 2.25], ["Zr", -1.17, -0.12, 2.58], ["O", -1.96, -1.66, 1.27], ["O", -2.53, 0.99, 1.08], ["O", 1.42, -1.14, -2.31], ["Zr", -2.95, -0.56, -0.38], ["O", 2.8, 0.9, 1.05], ["O", 0.57, -1.21, 2.89], ["O", 0.93, 3.06, 0.3], ["Zr", -0.73, -3.16, 0.03]]}}}, "notes": {"on all the methods": ["Charges from +7 to −1 were calculated, in a supercell of 72 atoms whose images lie 9.6 Å apart. There, at one mean-value k-point, away from Γ, VASP relaxed 244 defect structures with PBEsol, and then, with r²SCAN, the best at each charge that the defect held. A relaxation stops, often at its first step in the second functional, once it is predicted to gain under 4 meV more in the first or 8 meV in the second (16 after its first step), and that gain is counted. One that runs out of steps may have up to 50 meV left. The size correction (after Kumagai and Oba) uses a static permittivity of 17 to 23 by axis. Of the structures in PBEsol, 76 began from random distortions on the reported site, at charges of +7, +5, +3, +2, +1, 0 and −1, and five of these came to no usable end. Where PBEsol left other forms near the best there, the lowest few were relaxed in r²SCAN too. Last, 15 in PBEsol began from the best structure of a nearby charge. That stage, with its finds carried to nearby charges, lowered the first supercell's own state by 0.34 eV at +7. Since the first supercell's size can decide between close structures, three more of them, at charges of +7 and +1, were relaxed in r²SCAN in a larger one too. No clearly lower state came of that. Each of two sites of O had its own search through the charges. The numbers here are for the site O2, on which the defect costs least in r²SCAN, to within 0.05 eV, at a charge of +1.", "The levels on the other site are only for information, and are from r²SCAN's energies in the first supercell, counted from HSE06's valence-band top.", "At a charge of +7 it has moved so far that it is really an interstitial beside a vacancy.", "Only the nearest neighbours are listed, so longer bonds may be left out.", "An element's sites are numbered in the order in which the structure lists them.", "Every value leaves out spin–orbit coupling, which in r²SCAN hardly changes the host's gap.", "The host was relaxed with its symmetry kept. On a coarser k-mesh that both codes took, VASP's gap with the supercell's PAW files differs from our DFT code's in HSE06 by +0.003 eV (+0.1%), and in DD-RSH-CAM by +0.014 eV (+0.2%).", "DD-RSH-CAM's share of exact exchange comes from the electronic permittivity in r²SCAN, and wasn't made self-consistent. Fitted to the screening in the random-phase approximation on r²SCAN's bands, its inverse range is 1.47 Å⁻¹.", "The search can still miss a lower structure. In 91 settled defects of a random sample, twelve further random starting structures at each charge that they held lowered the least energy at some Fermi level by over 0.1 eV in 11, in r²SCAN's first supercell. The median of those falls was 0.4 eV (17% of the gap), and the largest 1.9 eV. Counting unstable charges too, 27 of 424 states fell by over 0.1 eV. This record's values include no such further random structures.", "At a charge of +7, the stage with random starts replaced the search's earlier state, for a gain of under 0.5 eV. That earlier state may not have gone on to any larger supercell or hybrid, where it could be the lower. ", "To scale any error here, 0.1 eV is 1.9% of this crystal's gap in HSE06. The tests and other runs of ours that the methods' notes cite mostly used earlier builds of the programs."], "on r²SCAN": ["Aligned by the mean electrostatic potential, HSE06's valence-band top lies 0.70 eV below r²SCAN's, and its conduction-band bottom 0.36 eV above r²SCAN's, whose gap is 4.15 eV with the supercell's settings. Unless it is said below, a deep level stays put while those edges move, so its depth changes by that edge's shift.", "With r²SCAN, VASP also relaxed the states that are stable or nearly so in a larger supercell, of 144 atoms whose images lie 12.5 Å apart, and corrected them likewise. That changed their energies by −0.78 eV at +7, +0.24 eV at +6, +0.12 eV at +5, +0.13 eV at +4, +0.08 eV at +3, +0.04 eV at +2, +0.08 eV at +1, +0.03 eV at 0 and +0.02 eV at −1. The results include those changes, while the structures and the relaxation that follows a capture are the first cell's. Any other charge takes the change of the nearest one that was repeated. A still larger cell might move (+7/+5) by up to as much again, either way.", "The level (+7/+5) takes more than one electron at once (negative U), and there the charge +6 lies 1.99 eV higher. The level (+5/+3) takes more than one electron at once (negative U), and there the charge +4 lies 0.54 eV higher. The level (+3/+1) takes more than one electron at once (negative U), and there the charge +2 lies 0.29 eV higher. The level (+1/−1) takes more than one electron at once (negative U), and there the charge 0 lies 0.21 eV higher.", "At a charge of −1, it has 4 Zr at 2.40 to 2.83 Å and 6 O at 2.75 to 2.92 Å, where O had 3 Zr at 2.05 to 2.16 Å and 4 O at 2.55 to 2.97 Å, and lies 0.9 Å off the site. At a charge of +1, it has 1 O at 1.76 Å, where O had 3 Zr at 2.05 to 2.16 Å (of which 3 Zr are now 2.48 to 3.30 Å away), and lies 1.3 Å off the site.", "Of that relaxation, 0.30 eV is the correction for the cell's size, mostly for the ions' polarisation beyond it. The motion and its forces are only those within the cell. By the forces that set off that motion, the phonons' mean energy is 57 meV, and so the Huang–Rhys factor is 16. That makes the band 0.54 eV wide at half its height in the cold, and 0.60 eV at 300 K. The two states' parabolas cross 1.4 eV up, which is the classical barrier to capture without light. Any error in HSE06's gap passes into these energies. That isn't among the levels above, since the state at a charge of 0 misses being stable by 0.21 eV where it comes nearest. In that state, with one unpaired electron and 48% of the atoms' spin on one P, it has 4 Zr at 2.43 to 2.80 Å and 6 O at 2.62 to 2.95 Å, where O had 3 Zr at 2.05 to 2.16 Å and 2 O at 2.55 to 2.80 Å, and lies 1.0 Å off the site. Stiff modes rule the phonons' mean energy, so the Huang–Rhys factor is a lower bound. The hole is taken from its band's edge, though by this method it first traps itself in this crystal, by 0.38 eV, which would lower the zero-phonon line by as much. In our tests of an earlier version of this method in GaN, emission peaks were 0.15 to 0.9 eV too low, or 4 to 26% of its gap.", "At a charge of +7 the correction for the cell's size is 5.1 eV. It takes the charge as a point, and hasn't been tested here at so high a charge, so what rests on that state is less sure than usual.", "With the Fermi level at the valence-band top, the formation energy is −10.50 eV at a charge of +6. By these runs that charge is never stable.", "O₂ is taken as no richer than at 1000 K and 1 bar, and all else is at 0 K. With the Fermi level less than 2.08 eV above the valence-band top its energy is below zero, so it would form until it had pushed the Fermi level back.", "The size correction reaches 5.1 eV in the first supercell, so the energy at a charge of +7, +5 and +4 is less sure. HSE06 often makes so wide a gap too narrow, by a few tenths of an eV or, in the widest, by over 2 eV, so levels may lie further from one edge or both than is given, and one just inside the true gap may be missed. The edges' error also passes into the formation energies of charged states, and of those with a shallow or localised carrier.", "The chemical potentials rest on energies at 0 K in r²SCAN, by our DFT code, of the elements, the host and any competing phases, each relaxed within its symmetry and searched for lower magnetic states in small cells. Those phases were picked from lists of known and predicted crystals by earlier calculations and learned potentials' estimates, so one may have been missed. Unmeasured cells that seem to be only the host with a little of the guest weren't counted.", "The formation energy depends only on the difference between the two chemical potentials, and other pairs may give the same."], "on HSE06": ["Our DFT code then relaxed the perfect cell and nine of the defect's structures in HSE06, on the same lattice. The perfect cell's atoms moved by up to 0.01 Å, which gained 0.04 eV, and the defect's structures were given the same moves beforehand. The valence-band top and the gap of 5.29 eV are HSE06's by our DFT code for the crystal's own cell, whose atoms were relaxed likewise, but on a k-mesh and with its symmetry kept. That widened the gap by 0.08 eV.", "At each structure's end our DFT code searched for a lower electronic state, with the net spin free. The atoms were held in that search, so it can miss a state that is lower only once they have moved. For the states that count it found none more than 0.03 eV lower.", "With r²SCAN, VASP also relaxed the states that are stable or nearly so in a larger supercell, of 144 atoms whose images lie 12.5 Å apart, and corrected them likewise. That changed their energies by −0.78 eV at +7, +0.24 eV at +6, +0.12 eV at +5, +0.13 eV at +4, +0.08 eV at +3, +0.04 eV at +2, +0.08 eV at +1, +0.03 eV at 0 and +0.02 eV at −1. HSE06 wasn't run in that cell, and its energies at those charges are given the same changes. A still larger cell might move a level by up to as much again, either way. Any other charge takes the change of the nearest one that was repeated.", "As the Fermi level rises through the gap, the defect's charge goes from +7 to +5, then +3, then +1, then −1. (+7/+5) lies 2.34 eV above the valence-band top and 2.94 eV below the conduction-band bottom. It takes more than one electron at once (negative U), and there the charge +6 lies 1.97 eV higher. (+5/+3) lies 2.68 eV above the valence-band top and 2.61 eV below the conduction-band bottom. It takes more than one electron at once (negative U), and there the charge +4 lies 0.70 eV higher. (+3/+1) lies 3.02 eV above the valence-band top and 2.27 eV below the conduction-band bottom. It takes more than one electron at once (negative U), and there the charge +2 lies 0.43 eV higher. (+1/−1) lies 3.52 eV above the valence-band top and 1.76 eV below the conduction-band bottom. It takes more than one electron at once (negative U), and there the charge 0 lies 0.35 eV higher.", "Counting from the valence-band top, the study from r²SCAN's energies, in HSE06's gap of 5.21 eV on r²SCAN's structure, has (+7/+5) at 2.07 eV; (+5/+3) at 2.59 eV; (+3/+1) at 2.89 eV; (+1/−1) at 3.38 eV.", "At a charge of −1, it has 4 Zr at 2.42 to 2.83 Å and 7 O at 2.73 to 2.94 Å, where O had 3 Zr at 2.05 to 2.15 Å and 5 O at 2.54 to 2.98 Å, and lies 0.9 Å off the site. At a charge of +1, it has 1 O at 1.74 Å, where O had 3 Zr at 2.05 to 2.15 Å (of which 3 Zr are now 2.49 to 3.32 Å away), and lies 1.4 Å off the site.", "The defect's own relaxation in HSE06 gained 0.06 eV at +7, 0.05 eV at +6, 0.05 eV at +5, 0.04 eV at +4, 0.03 eV at +3, 0.03 eV at +2, 0.03 eV at +1, 0.02 eV at 0 and 0.03 eV at −1.", "The following capture's numbers are only for information, and aren't settled, since one of its two states isn't counted as stable. At a charge of −1 the defect can capture a hole from the valence-band top, which frees 3.18 eV. The atoms then move, by 2.0 amu^½ Å in mass-weighted distance, and give 0.91 eV to phonons, so the emission peaks at 2.27 eV. Of that relaxation, 0.31 eV is the correction for the cell's size, mostly for the ions' polarisation beyond it. The motion and its forces are only those within the cell. By the forces that set off that motion, the phonons' mean energy is 58 meV, and so the Huang–Rhys factor is 16. That makes the band 0.54 eV wide at half its height in the cold, and 0.60 eV at 300 K. The two states' parabolas cross 1.4 eV up, which is the classical barrier to capture without light. Any error in HSE06's gap passes into these energies. This capture is at the level (0/−1), 3.18 eV above the valence-band top and 2.11 eV below the conduction-band bottom. That isn't among the levels above, since the state at a charge of 0 misses being stable by 0.35 eV where it comes nearest. In that state, with one unpaired electron and 52% of the atoms' spin on one P, it has 4 Zr at 2.45 to 2.81 Å and 7 O at 2.61 to 2.99 Å, where O had 3 Zr at 2.05 to 2.15 Å and 3 O at 2.54 to 2.80 Å, and lies 1.0 Å off the site.", "At a charge of +7 the correction for the cell's size is 3.8 eV. It takes the charge as a point, and hasn't been tested here at so high a charge, so what rests on that state is less sure than usual.", "HSE06 often makes so wide a gap too narrow, by a few tenths of an eV or, in the widest, by over 2 eV, so levels may lie further from one edge or both than is given, and one just inside the true gap may be missed."], "on DD-RSH-CAM": ["Our DFT code then relaxed the perfect cell and nine of the defect's structures in DD-RSH-CAM, on the same lattice. The perfect cell's atoms moved by up to 0.06 Å, which gained 0.17 eV, and the defect's structures were given the same moves beforehand. The valence-band top and the gap of 6.33 eV are DD-RSH-CAM's by our DFT code for the crystal's own cell, whose atoms were relaxed likewise, but on a k-mesh and with its symmetry kept. That widened the gap by 0.17 eV. DD-RSH-CAM's share of exact exchange falls from 100% at short range to 21% at long range, which is the inverse of the crystal's electronic permittivity, and is half way between at 0.3 Å. Where a band edge is made of d levels whose shell isn't full, DD-RSH-CAM's gap can be far too wide: by 1 to 3 eV in the monoxides from MnO to NiO (Liu et al., 2020, J. Phys.: Condens. Matter 32, 015502). In our tests it is 0.7 eV too wide in TiO₂, whose shell is empty, and in LiCoO₂, whose cobalt has no moment, it is 6.5 eV where HSE06 gives 4.2.", "At each structure's end our DFT code searched for a lower electronic state, with the net spin free. The atoms were held in that search, so it can miss a state that is lower only once they have moved. For the states that count it found none more than 0.03 eV lower.", "With r²SCAN, VASP also relaxed the states that are stable or nearly so in a larger supercell, of 144 atoms whose images lie 12.5 Å apart, and corrected them likewise. That changed their energies by −0.78 eV at +7, +0.24 eV at +6, +0.12 eV at +5, +0.13 eV at +4, +0.08 eV at +3, +0.04 eV at +2, +0.08 eV at +1, +0.03 eV at 0 and +0.02 eV at −1. DD-RSH-CAM wasn't run in that cell, and its energies at those charges are given the same changes. A still larger cell might move a level by up to as much again, either way. Any other charge takes the change of the nearest one that was repeated.", "As the Fermi level rises through the gap, the defect's charge goes from +7 to +5, then +3, then +1, then −1. (+7/+5) lies 3.15 eV above the valence-band top and 3.18 eV below the conduction-band bottom. It takes more than one electron at once (negative U), and there the charge +6 lies 1.99 eV higher. (+5/+3) lies 3.39 eV above the valence-band top and 2.94 eV below the conduction-band bottom. It takes more than one electron at once (negative U), and there the charge +4 lies 0.84 eV higher. (+3/+1) lies 3.75 eV above the valence-band top and 2.58 eV below the conduction-band bottom. It takes more than one electron at once (negative U), and there the charge +2 lies 0.50 eV higher. (+1/−1) lies 4.23 eV above the valence-band top and 2.10 eV below the conduction-band bottom. It takes more than one electron at once (negative U), and there the charge 0 lies 0.40 eV higher.", "Counting from the valence-band top, the study from r²SCAN's energies, in HSE06's gap of 5.2 eV, has (+7/+5) at 2.07 eV; (+5/+3) at 2.59 eV; (+3/+1) at 2.89 eV; (+1/−1) at 3.38 eV. That puts (+7/+5) 3.13 eV, (+5/+3) 2.62 eV, (+3/+1) 2.32 eV and (+1/−1) 1.83 eV below HSE06's conduction-band bottom.", "At a charge of −1, it has 4 Zr at 2.42 to 2.85 Å and 7 O at 2.73 to 2.91 Å, where O had 3 Zr at 2.05 to 2.14 Å and 5 O at 2.53 to 3.01 Å, and lies 1.0 Å off the site. At a charge of +1, it has 1 O at 1.72 Å, where O had 3 Zr at 2.05 to 2.14 Å (of which 3 Zr are now 2.50 to 3.33 Å away), and lies 1.4 Å off the site.", "The defect's own relaxation in DD-RSH-CAM gained 0.48 eV at +7, 0.38 eV at +6, 0.28 eV at +5, 0.19 eV at +4, 0.15 eV at +3, 0.12 eV at +2, 0.10 eV at +1, 0.07 eV at 0 and 0.08 eV at −1.", "The following capture's numbers are only for information, and aren't settled, since one of its two states isn't counted as stable. At a charge of −1 the defect can capture a hole from the valence-band top, which frees 3.83 eV. The atoms then move, by 2.0 amu^½ Å in mass-weighted distance, and give 0.91 eV to phonons, so the emission peaks at 2.93 eV. Of that relaxation, 0.32 eV is the correction for the cell's size, mostly for the ions' polarisation beyond it. The motion and its forces are only those within the cell. By the forces that set off that motion, the phonons' mean energy is 59 meV, and so the Huang–Rhys factor is 15. That makes the band 0.54 eV wide at half its height in the cold, and 0.60 eV at 300 K. The two states' parabolas cross 2.4 eV up, which is the classical barrier to capture without light. Any error in DD-RSH-CAM's gap passes into these energies. This capture is at the level (0/−1), 3.83 eV above the valence-band top and 2.49 eV below the conduction-band bottom. That isn't among the levels above, since the state at a charge of 0 misses being stable by 0.40 eV where it comes nearest. In that state, with one unpaired electron and 52% of the atoms' spin on one P, it has 4 Zr at 2.45 to 2.82 Å and 7 O at 2.57 to 2.97 Å, where O had 3 Zr at 2.05 to 2.14 Å and 2 O at 2.53 to 2.56 Å, and lies 1.1 Å off the site.", "At a charge of +7 the correction for the cell's size is 3.8 eV. It takes the charge as a point, and hasn't been tested here at so high a charge, so what rests on that state is less sure than usual."]}, "run_times": ["HSE06 single point, with a search for lower states, in our DFT code (72 atoms): 295 s on 8 vCPUs (AMD EPYC).", "HSE06 relaxation, with a search for lower states, in our DFT code, 3 runs (72 atoms): 188 to 1,672 s each on 8 vCPUs (AMD EPYC, Intel Xeon).", "HSE06 band edges of the host in our DFT code (12 atoms): 12 s on 16 vCPUs (AMD EPYC).", "HSE06 relaxation of the host's own cell in our DFT code (12 atoms): 41 s on 8 vCPUs (AMD EPYC).", "HSE06 band edges of the host in our DFT code (12 atoms): 31 s on 8 vCPUs (Intel Xeon).", "HSE06 relaxation, with a search for lower states, in our DFT code, 7 runs (72 atoms): 16 to 44 s each on one H200.", "DD-RSH-CAM single point, with a search for lower states, in our DFT code (72 atoms): 439 s on 8 vCPUs (AMD EPYC).", "DD-RSH-CAM relaxation, with a search for lower states, in our DFT code, 3 runs (72 atoms): 479 to 3,212 s each on 8 vCPUs (AMD EPYC, Intel Xeon).", "DD-RSH-CAM band edges of the host in our DFT code (12 atoms): 20 s on 16 vCPUs (AMD EPYC).", "DD-RSH-CAM relaxation of the host's own cell in our DFT code (12 atoms): 230 s on 8 vCPUs (Intel Xeon).", "DD-RSH-CAM band edges of the host in our DFT code (12 atoms): 51 s on 8 vCPUs (AMD EPYC).", "DD-RSH-CAM relaxation, with a search for lower states, in our DFT code, 7 runs (72 atoms): 26 to 51 s each on one H200.", "HSE06 single point, with a search for lower states, in our DFT code (72 atoms): 15 s on one H200.", "DD-RSH-CAM single point, with a search for lower states, in our DFT code (72 atoms): 38 s on one H200.", "HSE06 single point of a reference in our DFT code, 2 runs (2 to 4 atoms): 10 to 20 s each on 8 vCPUs (AMD EPYC).", "r²SCAN single point, with a search for lower states, in our DFT code, 6 runs (72 atoms): 36 to 98 s each on 8 vCPUs (AMD EPYC, Intel Xeon).", "r²SCAN single point of a reference in our DFT code, 2 runs (2 to 4 atoms): 3 to 9 s each on 8 vCPUs (AMD EPYC).", "G₀W₀ of the host in our DFT code (12 atoms): 22 s on 16 vCPUs (AMD EPYC).", "G₀W₀ of a doped supercell in our DFT code, 4 runs (72 atoms): 47 to 53 s each on 16 vCPUs (AMD EPYC, Intel Xeon)."]}